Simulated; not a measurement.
{"formula": "BaZnSi2", "space_group": "Pnma", "property": "relaxed structure and formation energy", "method": {"name": "r²SCAN", "program": "dft", "known_error": "On alloys and other crystals with few anions or none in our tests, it missed measured formation enthalpies by 0.05 eV per atom and volumes by 1.5% on average. Its competing phases and elements may have used any of our builds. Put on one zero, their energies agreed within 0.13 meV per atom in nine of ten, but about one magnetic run in fifty ended in another state."}, "notes": ["A learned potential took the relaxation's first steps, and DFT finished it. No distortion of lower symmetry was looked for, except any that an order of spins or orbitals brings, so the crystal may be unstable against one.", "The hull is built from a list of measured and predicted phases of these elements, in the same method. Most of those were relaxed by a learned potential and then loosely by DFT, which in a few left the potential's cell as it was.", "The states at the Fermi level are averaged over about 0.1 eV.", "A label such as Ba1 counts that element's sites, in the structure's order.", "The formation energy is relative to bcc Ba, hcp Zn and diamond Si.", "Our list of phases has no other structure of this formula, so none was compared."], "values": {"formation_energy_eV_per_atom": -0.339, "energy_above_hull_meV_per_atom": 59, "cohesive_energy_eV_per_atom": 3.55, "band_gap_eV": 0.0, "states_at_fermi_level_per_eV_per_atom": 0.15, "unenhanced_sommerfeld_coefficient_mJ_per_K2_per_mol_of_atoms": 0.36, "density_g_per_cm3": 4.77, "volume_Å3_per_atom": 22.54, "magnetic_order": "none", "dimensions_of_bonding": 3, "is_polar": false, "nearest_neighbours_Å": {"Si–Si": 2.36, "Zn–Si": 2.54, "Ba–Si": 3.29}, "neighbours": {"Ba1": "9 Si at 3.29 to 3.55 Å and 5 Zn at 3.38 to 3.79 Å [1 more Si at 3.91 Å]", "Ba2": "10 Si at 3.31 to 3.46 Å and 4 Zn (1 at 3.34, 2 at 3.52 and 1 at 3.57 Å)", "Zn1": "4 Si (2 at 2.54, 1 at 2.64 and 1 at 2.84 Å), 4 Zn (2 at 3.19 and 2 at 3.30 Å) and 4 Ba (1 at 3.38, 2 at 3.42 and 1 at 3.57 Å)", "Zn2": "5 Si (1 at 2.62, 2 at 2.66 and 2 at 2.75 Å), 2 Zn at 3.30 Å and 5 Ba at 3.34 to 3.79 Å", "Si1": "3 Si (1 at 2.36 and 2 at 2.45 Å) and 6 Ba (1 at 3.29, 3 at 3.37 and 2 at 3.55 Å)", "Si2": "2 Si at 2.36 and 2.44 Å, 3 Zn (1 at 2.64 and 2 at 2.66 Å) and 4 Ba (2 at 3.35 and 2 at 3.46 Å)", "Si3": "2 Si at 2.44 and 2.50 Å (125° apart), 2 Zn at 2.75 Å and 5 Ba (3 at 3.31 and 2 at 3.38 Å)", "Si4": "1 Si at 2.50 Å, 4 Zn (2 at 2.54, 1 at 2.62 and 1 at 2.84 Å) and 4 Ba (2 at 3.37 and 2 at 3.50 Å) [1 more Ba at 3.91 Å]"}, "lowest_mixture_of_other_formulas": [{"formula": "Ba2ZnSi3", "space_group": "Fmmm", "share_of_atoms": 0.5, "formation_energy_eV_per_atom": -0.501, "structure_is_from": "Alexandria"}, {"formula": "BaZn2Si2", "space_group": "I4/mmm", "share_of_atoms": 0.417, "formation_energy_eV_per_atom": -0.352, "structure_is_from": "the Materials Project"}, {"formula": "Si", "share_of_atoms": 0.083}], "energy_above_that_mixture_meV_per_atom": 59}, "structure": {"cell": {"a": 14.728, "b": 4.388, "c": 11.161}, "sites": [["Ba", "4c", 0.0538, 0.25, 0.2406], ["Ba", "4c", 0.3003, 0.25, -0.001], ["Zn", "4c", 0.0626, 0.25, 0.9378], ["Zn", "4c", 0.3075, 0.25, 0.2978], ["Si", "4c", 0.0275, 0.25, 0.5333], ["Si", "4c", 0.1146, 0.25, 0.7111], ["Si", "4c", 0.2799, 0.25, 0.7033], ["Si", "4c", 0.3731, 0.25, 0.5163]], "relaxed_in": "r²SCAN", "before_relaxation": {"source": "a calculated one from the Alexandria database", "space_group": "Pnma", "cell": {"a": 14.769, "b": 4.409, "c": 11.237}, "sites": [["Ba", "4c", 0.0537, 0.25, 0.2418], ["Ba", "4c", 0.2997, 0.25, 0.0021], ["Zn", "4c", 0.0621, 0.25, 0.9382], ["Zn", "4c", 0.306, 0.25, 0.3017], ["Si", "4c", 0.0293, 0.25, 0.5331], ["Si", "4c", 0.1146, 0.25, 0.7129], ["Si", "4c", 0.2804, 0.25, 0.7052], ["Si", "4c", 0.3733, 0.25, 0.5187]]}}, "notes_on_the_results": {"notes": ["No moments survive from a start with parallel spins."]}, "run_times": {"relaxation_and_ground_state": ["The learned potential PET-MAD, first guess at the structure, which DFT may not use (32 atoms): 13 s on 4 vCPUs (AMD EPYC).", "r²SCAN single point (32 atoms, 12 k-points, spin-polarised): 69 s on 4 vCPUs (Intel Xeon).", "r²SCAN single point, 3 runs (32 atoms): from 15 s (144 k-points) to 28 s (48 k-points, spin-polarised, light settings) on 16 vCPUs, summing to 69 s.", "r²SCAN relaxation (32 atoms, 60 k-points, 7 steps): 52 s on 16 vCPUs (Intel Xeon).", "r²SCAN single point with band energies (32 atoms, 72 k-points, bands at 85 k-points): 72 s on 16 vCPUs (Intel Xeon).", "Together these used 57 vCPU-minutes."]}}